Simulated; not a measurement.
{"series": "Exchange of H in MoH2Z2 with NH3, in the gas", "what_changes": "the ligand Z, which stays", "about": "These values are gathered from the members' own records, and the series may have further members that aren't given here. A pair of members is compared in the methods that have both. The methods disagree on it if two put it in opposite orders, each by more than any stated margin, and it's otherwise too close to tell if one is within that margin. Signs are counted likewise. A percentage is null where the mean size is within the margin. Agreement between methods doesn't show that they're right.", "quantities": [{"quantity": "the reaction's enthalpy at 298 K, in kJ/mol", "methods_and_checks": ["Single points, in Gaussian bases, on PBE0-D3(BJ) structures, with shared vibrational and spin–orbit terms. CCSD(T) is in a triple-zeta basis, with MP2's correction to quadruple zeta. A member may never have been made. The check that follows covers only the members that are marked as within it. On 30 measured exchange enthalpies (nearly all the mean, per ligand, of replacing all of a centre's halides, methyls or hydrides with HF or water), ωB97M-V is off by a mean of 5 kJ/mol (11%), and passes the marks that were set beforehand."], "members": [{"member": "MoCp2H2 (Z = Cp)", "ωB97M-V": 78.1, "PBE0-D3(BJ)": 81.0, "r²SCAN-D4": 67.7, "ωB97M(2)": 77.0, "CCSD(T)": 75.5}, {"member": "Mo(EtCp)2H2 (Z = EtCp, ethylcyclopentadienyl)", "ωB97M-V": 65.9, "PBE0-D3(BJ)": 68.4, "r²SCAN-D4": 53.0, "ωB97M(2)": 64.4, "CCSD(T)": 63.9}, {"member": "Mo(iPrCp)2H2 (Z = iPrCp, isopropylcyclopentadienyl)", "ωB97M-V": 70.3, "PBE0-D3(BJ)": 72.3, "r²SCAN-D4": 57.7, "ωB97M(2)": 68.1, "CCSD(T)": 67.1}], "agreement": {"margin": 4.0, "all methods": {"on_each_member's_sign": {"agree": 3, "disagree": 0}, "on_each_pair's_order": {"agree": 2, "disagree": 0, "too_close_to_tell": 1}}, "PBE0-D3(BJ) against ωB97M-V": {"on_each_member's_sign": {"agree": 3, "disagree": 0}, "on_each_pair's_order": {"agree": 2, "disagree": 0, "too_close_to_tell": 1}, "mean_difference": 2.47, "mean_absolute_difference_as_percent_of_the_mean_size": 3.5, "mean_absolute_difference_in_changes_between_members_as_percent_of_their_mean_size": 7.4}, "r²SCAN-D4 against ωB97M-V": {"on_each_member's_sign": {"agree": 3, "disagree": 0}, "on_each_pair's_order": {"agree": 3, "disagree": 0}, "mean_difference": -12.0, "mean_absolute_difference_as_percent_of_the_mean_size": 16.8, "mean_absolute_difference_in_changes_between_members_as_percent_of_their_mean_size": 20.5}, "ωB97M(2) against ωB97M-V": {"on_each_member's_sign": {"agree": 3, "disagree": 0}, "on_each_pair's_order": {"agree": 2, "disagree": 0, "too_close_to_tell": 1}, "mean_difference": -1.6, "mean_absolute_difference_as_percent_of_the_mean_size": 2.2, "mean_absolute_difference_in_changes_between_members_as_percent_of_their_mean_size": 9.0}, "CCSD(T) against ωB97M-V": {"on_each_member's_sign": {"agree": 3, "disagree": 0}, "on_each_pair's_order": {"agree": 2, "disagree": 0, "too_close_to_tell": 1}, "mean_difference": -2.6, "mean_absolute_difference_as_percent_of_the_mean_size": 3.6, "mean_absolute_difference_in_changes_between_members_as_percent_of_their_mean_size": 9.8}}}, {"quantity": "the saddle point's enthalpy over the separate reactants at 298 K, in kJ/mol", "methods_and_checks": ["Single points, in Gaussian bases, on PBE0-D3(BJ) structures, with shared vibrational and spin–orbit terms. CCSD(T) is in a triple-zeta basis, with MP2's correction to quadruple zeta. A member may never have been made. The check that follows covers only the members that are marked as within it. A check on 9 measured activation energies (of β-hydride elimination from alkyls of B, Al and Ga, and of the decay of SiH4, Si2H6 and GeH4) missed its marks, as only 5 gave a saddle in PBE0. With ωB97M-V added for such saddles, 9 of the same cases give one, and ωB97M-V is off by a mean of 10 kJ/mol (6.3%), and most on Si2H6, whose saddle lies under its products. Its changes between like molecules are 83% off, and too few are clear for a verdict. Any complex of the two reactants isn't calculated here. Where a Lewis acid meets a base such as NH3 or H2O, the barrier from their complex can be higher by 100 kJ/mol or more."], "members": [{"member": "MoCp2H2 (Z = Cp)", "ωB97M-V": 278.9, "PBE0-D3(BJ)": 257.6, "r²SCAN-D4": 236.8, "ωB97M(2)": 277.2, "CCSD(T)": 270.5}, {"member": "Mo(iPrCp)2H2 (Z = iPrCp, isopropylcyclopentadienyl)", "ωB97M-V": 273.7, "PBE0-D3(BJ)": 257.9, "r²SCAN-D4": 239.0, "ωB97M(2)": 267.1}], "agreement": {"margin": 4.0, "all methods": {"on_each_member's_sign": {"agree": 2, "disagree": 0}, "on_each_pair's_order": {"agree": 0, "disagree": 0, "too_close_to_tell": 1}}, "PBE0-D3(BJ) against ωB97M-V": {"on_each_member's_sign": {"agree": 2, "disagree": 0}, "on_each_pair's_order": {"agree": 0, "disagree": 0, "too_close_to_tell": 1}, "mean_difference": -18.5, "mean_absolute_difference_as_percent_of_the_mean_size": 6.7, "mean_absolute_difference_in_changes_between_members_as_percent_of_their_mean_size": 105.8}, "r²SCAN-D4 against ωB97M-V": {"on_each_member's_sign": {"agree": 2, "disagree": 0}, "on_each_pair's_order": {"agree": 0, "disagree": 0, "too_close_to_tell": 1}, "mean_difference": -38.4, "mean_absolute_difference_as_percent_of_the_mean_size": 13.9, "mean_absolute_difference_in_changes_between_members_as_percent_of_their_mean_size": 142.3}, "ωB97M(2) against ωB97M-V": {"on_each_member's_sign": {"agree": 2, "disagree": 0}, "on_each_pair's_order": {"agree": 1, "disagree": 0}, "mean_difference": -4.15, "mean_absolute_difference_as_percent_of_the_mean_size": 1.5, "mean_absolute_difference_in_changes_between_members_as_percent_of_their_mean_size": 94.2}}}]}